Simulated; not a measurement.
{"formula": "Na2SiO3", "space_group": "Cmc2_1", "property": "orbital make-up of the electronic states", "method": {"name": "r²SCAN, with Löwdin's projections of the states", "program": "our DFT code", "known_error": "In our tests on 61 crystals, our DFT code and VASP agreed within 0.05 eV on a centre and 1 point on a share nine times in ten, but another choice of orbitals often changes a share by 10 to 60% of itself, and typically moves a centre by 0.1 eV, or by 0.3 for an early metal's d and 0.7 for a metal's p."}, "notes": ["Our DFT code projects the states on free atoms' orbitals, made orthogonal by Löwdin's method, and our own script averages over energy, so counts and shares are approximate.", "A shell's centre is the mean energy of the middle 80% of its filled states, over all its element's atoms, and its marks are the means around their 10% and 90% points. Its count includes its share of the bonds, so a formally empty shell has one too.", "What a shell has below the lowest energy that is counted, as in the 2s bands of N, O and F, is left out, so its count can be short.", "Energies are from the valence-band top, and states are counted down to −12 eV. A shell may have gaps between its marks, so its centre is a mean and needn't be a level. Weight in a distant band can pull a mark far out, and the centre too.", "The shares of the highest filled and the lowest empty state are means over any states that are degenerate with them. Those within 0.3 eV can differ, since a flatter band nearby can outweigh that state.", "The remaining notes are on the crystal's structure and ground state.", "The gap in r²SCAN is typically 20 to 30% too narrow, by our tests."], "caution": "Some of these results are doubtful; see the notes after them.", "values": {"filled_shells": {"Si 3p": {"electrons_per_atom": 0.9, "centre_eV": -3.84, "lower_mark_eV": -6.8, "upper_mark_eV": -1.3}, "O 2p": {"electrons_per_atom": 5.2, "centre_eV": -2.09, "lower_mark_eV": -5.2, "upper_mark_eV": -0.3}}, "shares_within_0.3_eV_of_the_valence_band_top_percent": {"O 2p": 98, "the rest": 2}, "shares_within_0.3_eV_of_the_conduction_band_bottom_percent": {"O 2p": 2, "the rest": 98}, "shares_of_the_highest_filled_state_percent": {"O 2p": 99, "the rest": 1}, "shares_of_the_lowest_empty_state_percent": {"the rest": 100}}, "structure": {"cell": {"a": 10.514, "b": 6.064, "c": 4.795}, "sites": [["Na", "8b", 0.1654, 0.1616, 0], ["Si", "4a", 0, 0.3418, 0.4611], ["O", "4a", 0, 0.4138, 0.1223], ["O", "8b", 0.1299, 0.2116, 0.5179]], "relaxed_in": "r²SCAN", "starting_structure": "a measured one from the Crystallography Open Database"}, "ground_state": {"method": "r²SCAN", "program": "our DFT code", "energy_above_hull_meV_per_atom": 0, "magnetic_order": "none"}, "notes_on_the_results": {"notes": ["The rest of the states lies in shells that aren't named, such as most elements' outer s, or in no orbital, as between the atoms. At the conduction-band bottom it is so large that the named shells are a poor description. Most metals' empty p shells aren't projected on, so their neighbours' counts and shares take in part of that weight."]}, "run_times": {"this_property": ["Our DFT code, r²SCAN single point with density of states (12 atoms, 150 k-points, 1,452-point k-mesh for the density of states): 18 s on 16 vCPUs (AMD EPYC)."]}}